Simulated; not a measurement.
{"formula": "RbF", "space_group": "Fm-3m", "property": "the optical frequencies, with the atoms that move in each", "method": {"name": "lattice dynamics at Γ, starting from the crystal as relaxed in r²SCAN+D4", "program": "our DFT code", "run_in": "r²SCAN+D4", "as_run": ["Our DFT code calculated the vibrations at Γ from displacements in r²SCAN+D4, for the relaxed crystal."], "in_general": "The harmonic frequencies at the zone centre of the primitive cell are calculated in the ground state's own method and magnetic order, for a metal or an insulator. They leave out the longitudinal shift, anharmonicity and the rest of the zone, so they can't show that a crystal is stable. Against 15 or more crystals' measurements, r²SCAN's and HSE06's highest frequency was typically 2 or 3% off, more if soft. Our DFT code gives the force constants, or VASP the forces on displaced atoms, from which our own scripts take them. The scripts impose the crystal's symmetry and the acoustic sum rule, and find the modes."}, "notes": ["Our DFT code calculated the vibrations at Γ from displacements in r²SCAN+D4, for the relaxed crystal."], "values": {"lowest_optical_vibration_at_Γ_in_cm⁻¹": 160, "highest_vibration_at_Γ_without_the_longitudinal_shift_in_cm⁻¹": 160}, "structure": {"cell": {"a": 5.623}, "sites": [["Rb", "4a", 0, 0, 0], ["F", "4b", 0.5, 0.5, 0.5]], "relaxed_in": "r²SCAN+D4", "starting_structure": "a measured one from the Crystallography Open Database"}, "notes_on_the_results": {"notes": ["Optical vibrations at Γ in cm⁻¹: 160 (×3). Its kinetic energy is 82% F and 18% Rb. In a polar crystal these are the transverse frequencies.", "Each element's frequency in cm⁻¹, if one of its atoms moved in every primitive cell, all in step, with the other atoms held, as a root mean square over sites and directions: Rb 68 and F 145. That leaves out the forces between an atom and its own copies, the nearest 4.0 Å away, so an atom that moved alone could be far faster. The root mean square of all the frequencies at Γ, with the three acoustic ones as zero, is 113 cm⁻¹."]}, "run_times": {"this_calculation": ["Our DFT code, r²SCAN+D4 finite-difference Γ-point phonons with their ground state (2 atoms, 6×6×6 k-mesh): 5 s on 4 vCPUs (Intel Xeon)."]}}